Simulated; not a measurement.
{"formula": "KCeON", "space_group": "R3m", "property": "relaxed structure and formation energy", "method": {"name": "r²SCAN", "program": "dft", "known_error": "On compounds other than oxides and halides in our tests, it missed measured formation enthalpies by 0.06 eV per atom and volumes by 1.6% on average. Its competing phases and elements may have used any of our builds. Put on one zero, their energies agreed within 0.13 meV per atom in nine of ten, but about one magnetic run in fifty ended in another state."}, "notes": ["A learned potential took the relaxation's first steps, and DFT finished it. No distortion of lower symmetry was looked for, except any that an order of spins or orbitals brings, so the crystal may be unstable against one.", "The hull is built from a list of measured and predicted phases of these elements, in the same method. Most of those were relaxed by a learned potential and then loosely by DFT, which in a few left the potential's cell as it was.", "The formation energy is relative to bcc K, fcc Ce, O₂ molecules and N₂ molecules.", "Our list of phases has no other structure of this formula, so none was compared.", "The gap in r²SCAN is typically 20 to 30% too narrow, by our tests."], "values": {"formation_energy_eV_per_atom": -1.928, "energy_above_hull_meV_per_atom": 33, "cohesive_energy_eV_per_atom": 5.04, "band_gap_eV": 1.78, "gap_is_direct": false, "least_direct_gap_eV": 2.02, "density_g_per_cm3": 4.88, "volume_Å3_per_atom": 17.82, "magnetic_order": "none", "dimensions_of_bonding": 3, "is_polar": true, "nearest_neighbours_Å": {"Ce–N": 2.31, "Ce–O": 2.39, "K–O": 2.93}, "neighbours": {"K": "3 O at 2.93 Å and 3 N at 2.94 Å [KO₃N₃ trigonal prism]", "Ce": "3 N at 2.31 Å and 3 O at 2.39 Å [CeN₃O₃ octahedron, angles 81 to 102°]", "O": "3 Ce at 2.39 Å and 3 K at 2.93 Å", "N": "3 Ce at 2.31 Å and 3 K at 2.94 Å"}, "shortest_distances_of_other_pairs_Å": {"K–Ce": 3.29, "K–K": 3.58, "Ce–Ce": 3.58}, "lowest_mixture_of_other_formulas": [{"formula": "KCe2N3", "space_group": "P6_3/mmc", "share_of_atoms": 0.5, "formation_energy_eV_per_atom": -1.281, "structure_is_by_analogy": true}, {"formula": "K2CeO3", "space_group": "C2/m", "share_of_atoms": 0.5, "formation_energy_eV_per_atom": -2.642, "structure_is_by_analogy": true}], "energy_above_that_mixture_meV_per_atom": 33}, "structure": {"cell": {"a": 3.583, "c": 19.225}, "sites": [["K", "3a", 0, 0, 0], ["Ce", "3a", 0, 0, 0.171], ["O", "3a", 0, 0, 0.775], ["N", "3a", 0, 0, 0.5582]], "relaxed_in": "r²SCAN", "before_relaxation": {"source": "a calculated one from the Alexandria database", "space_group": "R3m", "cell": {"a": 3.604, "c": 19.414}, "sites": [["K", "3a", 0, 0, 0], ["Ce", "3a", 0, 0, 0.1721], ["O", "3a", 0, 0, 0.7768], ["N", "3a", 0, 0, 0.5589]]}}, "notes_on_the_results": {"notes": ["Through its 3 O and 3 N, Ce shares edges with 6 Ce. That count leaves out K.", "No moments survive from a start with parallel spins.", "The band gap is indirect, from the zone-boundary point k = (0, 0.5, 1) to Γ. The least direct gap lies at a point near k = (0.04, 0.48, 1). Here k is in the reciprocal axes of the conventional cell."]}, "run_times": {"relaxation_and_ground_state": ["The learned potential PET-MAD, first guess at the structure, which DFT may not use (4 atoms): 13 s on 4 vCPUs (AMD EPYC).", "r²SCAN single point, 2 runs (4 atoms): 5 s (578 k-points) and 10 s (196 k-points, spin-polarised) on 4 vCPUs.", "r²SCAN relaxation (4 atoms, 196 k-points, 6 steps): 13 s on 4 vCPUs (Intel Xeon).", "r²SCAN single point with band energies, 3 runs (4 atoms, 196 k-points): from 4 s (bands at 12 k-points) to 16 s (bands at 99 k-points) on 4 vCPUs, summing to 24 s.", "Together these used 4.3 vCPU-minutes."]}}